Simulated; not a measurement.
{"fragment": "Pt(PF3)", "formula": "PtPF3", "covered_by": "Si*, 16 in the cell, or 10.1 a nm²", "face": "PtSi(011)", "about": "Part of a network of reactions for the thermal atomic layer deposition of PtSi on itself. The slab was cut from the crystal at rev-vdW-DF2's lattice (a = 5.657, b = 3.626, c = 5.967 Å), and is 8.2 Å thick, with its lowest 50% of atoms held and Si outermost. In rev-vdW-DF2 it had the lowest surface energy of 37 endings of 9 low-index faces that aren't polar, each in its smallest cell, at chemical potentials midway between those of the film's equilibria with its two neighbouring solids. In rev-vdW-DF2's tests of this slab with Cl, CO and an adatom, a finer k-mesh than the energies' moved an energy of adsorption by up to 0.02 eV (1.4%), and more held layers by 0.11 eV (9.7%), where the percentages are of those energies' mean size.", "method": "Plane-wave PAW DFT in our DFT code. rev-vdW-DF2 made the structures and vibrations, from starts that learned potentials proposed, and r²SCAN+rVV10, optB88-vdW and RPBE are single points on those structures. optB88-vdW is close kin to rev-vdW-DF2, so their agreement shows little. RPBE has no dispersion, so it binds large fragments too weakly, to the slab and to each other. A star marks what is adsorbed. Energies are electronic, with no zero-point energy unless they say so. PET-MAD ran with D3 dispersion. The slab is Pt48Si48, with its lowest 48 atoms held, in a cell of 1.58 nm² by 27.5 Å, with a dipole correction. Its k-mesh is 2×2 shifted for structures and 2×2 shifted for energies, which are extrapolated from a Gaussian smearing of 0.2 eV. Each energy had a search for lower electronic states. rev-vdW-DF2's also tested for a magnet, and the other methods have spin only where it found one. In a bond or a structure the slab's atoms are marked (s) and the layer's (l), and z is from the slab's highest atom under the layer alone. Atoms count as bonded within 1.22 times the sum of their covalent radii plus 0.1 Å, and hollows of different stacking aren't told apart. Wavenumbers are with the slab held still, so by the reduced mass the stretch of a bond to one of its atoms is too low, by up to about half where that atom is much the lighter. The layer is held still too, so the stretch of a heavy atom's bond to one of its light atoms can be several times too low. The layer serves as the surface. Its atoms stay near their places in the lowest arrangement found in which all touch the slab, and none of the slab's moves by over about 1.8 Å. Each energy is taken against that layer alone. Whatever the equation names is added to the whole layer. Whether such a layer would form, or last at a process's temperature, isn't tested here.", "the_layer_alone_in_rev-vdW-DF2": {"copies_by_their_bonds": {"Si to 2 Pt and 1 Si": 7, "Si to 1 Pt and 1 Si": 6, "Si to 1 Pt": 1, "Si to 1 Pt and 2 Si": 1, "Si to 2 Pt": 1}, "contacts_of_bonding_length_between_copies": {"Si–Si": 17}}, "known_errors": ["Against 9 binding energies of H, O and small molecules on Ru, Rh and Ir, derived from measurements, the mean absolute error was 0.33 eV (29% of the mean size) in rev-vdW-DF2, 0.49 (43%) in r²SCAN+rVV10, 0.33 (29%) in optB88-vdW and 0.29 (25%) in RPBE. In rev-vdW-DF2, all of them were too strong. RPBE's error is mostly that of NH₃ and two alkanes, which it binds too weakly or not at all. In rev-vdW-DF2, 7 differences between them of over 0.2 eV (0.61 on average) were 25% off, and 100% had the right sign. So rev-vdW-DF2 missed our pass mark (0.2 eV and 25%, with differences under 50% off and 85% right in sign). Trends between faces are barely tested. No measured case had a halogen, a precursor or a large ligand, or was on Mo or a compound.", "In all 26 whole reactions that were checked against tabulated enthalpies (of metal halides, carbonyls and RuO₄), all four methods put the way from the gaseous precursor to the film too far uphill, by a mean 1.6 to 1.9 eV a molecule (47% to 57% of the mean size). Their spread doesn't show this error, and how it's shared among the steps is unknown.", "That check is of clean faces. Among spectators only two values were checked, water's binding among O on Ru and CO's barrier to burning among O on Rh (with 0.44 of a layer, against the measured 0.5), and the mean absolute error was 0.18 eV (20% of the mean size) in rev-vdW-DF2, 0.33 (37%) in r²SCAN+rVV10, 0.18 (21%) in optB88-vdW and 0.27 (30%) in RPBE. These are too few for a pass.", "A lower arrangement may exist. A fragment that is no step's reactant has seldom had such a start.", "Of 161 random states and tops on covered faces, a search twice as long from another seed found one lower by over 0.1 eV for 29 (18%), by 1.12 eV at most, and only a higher one for 25. It found one for 1 of the 2 that had none.", "In 14 random cases with no spin in the narrower cells, VASP's r²SCAN+rVV10 gave the saddles' heights over their two ends within 0.008 eV of this program's on average (1.0% of their mean size), and 0.04 eV at worst."], "search": "The learned potential PET-MAD relaxed 112 starts, and then 96 changes to the lowest. Another learned potential relaxed the lowest again, with more starts. DFT relaxed 5 of the proposed structures.", "reaction": "Pt(solid) + 3 HF(g) + PH3(g) → Pt(PF3)* + 3 H2(g)", "its_energy_eV": {"covered": {"rev-vdW-DF2": -3.55, "r²SCAN+rVV10": -4.02, "optB88-vdW": -3.75, "RPBE": -2.84, "range": "1.18 eV, 33% of their mean size (0.47 eV without RPBE)", "signs": "agree"}, "clean": {"rev-vdW-DF2": -2.77, "r²SCAN+rVV10": -3.21, "optB88-vdW": -2.9, "RPBE": -2.38}}, "rise_from_the_clean_face_eV": {"rev-vdW-DF2": -0.78, "r²SCAN+rVV10": -0.81, "optB88-vdW": -0.85, "RPBE": -0.46, "range": "0.39 eV, 54% of their mean size (0.07 eV without RPBE)", "signs": "agree"}, "in_rev-vdW-DF2": {"bonded": "Pt to 1 Pt and 4 Si", "bonded_on_the_clean_face": "Pt to 2 Pt and 2 Si", "bonds_to_the_slab_Å": {"Pt1–Si(l)": [2.38, 2.44, 2.44], "Pt1–Si(s)": [2.51], "Pt1–Pt(s)": [2.96]}, "own_bonds_Å": {"Pt1–P3": 2.23, "F2–P3": 1.58, "P3–F4": 1.58, "P3–F5": 1.58}, "bader_charge_e": -0.95, "bader_charges_e": {"Pt1": -1.0, "F2": -0.8, "P3": 2.45, "F4": -0.79, "F5": -0.8}, "work_function_eV": {"the_layer_alone": 4.59, "with_it": 4.77}, "wavenumbers_cm-1": "28 36 39 87 108 116 172 181 217 333 347 481 797 814 824", "structure_Å": "Pt1 0.00 0.00 1.52; F2 1.36 2.20 3.63; P3 0.21 1.13 3.43; F4 0.47 0.30 4.75; F5 -1.00 2.00 3.97; Pt(s) 0.69 1.30 -1.05; Si(s) -1.57 1.24 0.00; Si(l) -2.19 -1.07 1.38; Si(l) 2.28 0.22 0.68; Si(l) 0.11 -2.18 0.57"}, "run_times": ["a search for a fragment's layers with the learned potential PET-MAD (124 atoms): 2,722 s on 16 vCPUs (AMD EPYC).", "anneals by molecular dynamics, and relaxations with a learned potential, and not DFT (112 atoms): 115 s on one shared H100.", "relaxations with a learned potential, and not DFT, 2 runs (112 to 117 atoms): 2 to 24 s each on one shared H100.", "rev-vdW-DF2 relaxation of a slab in our DFT code, 10 runs (112 to 117 atoms): 131 to 1,146 s each on 16 vCPUs (AMD EPYC, Intel Xeon).", "rev-vdW-DF2 single point on a slab in our DFT code, with a search for lower electronic states, 5 runs (112 to 117 atoms): 41 to 562 s each on 16 vCPUs (AMD EPYC, Intel Xeon).", "a search for a fragment's poses with the learned potential PET-MAD (117 atoms): 1,354 s on 16 vCPUs (Intel Xeon).", "r²SCAN+rVV10 single point on a slab in our DFT code, with a search for lower electronic states, 2 runs (112 to 117 atoms): 230 to 387 s each on 16 vCPUs (Intel Xeon).", "optB88-vdW single point on a slab in our DFT code, with a search for lower electronic states, 2 runs (112 to 117 atoms): 47 to 99 s each on 16 vCPUs (AMD EPYC, Intel Xeon).", "RPBE single point on a slab in our DFT code, with a search for lower electronic states, 2 runs (112 to 117 atoms): 39 to 94 s each on 16 vCPUs (Intel Xeon).", "rev-vdW-DF2 force constants of an adsorbate by finite differences in our DFT code (117 atoms): 851 s on 16 vCPUs (AMD EPYC)."]}